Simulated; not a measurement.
{"formula": "PtAlRhO6", "space_group": "P-31c", "property": "band gap", "method": {"name": "HSE06, without phonons or spin–orbit coupling", "program": "dft", "known_error": "In our tests HSE06 and r²SCAN disagreed on which magnets are half-metals, as on Co₂MnSi and Co₂FeSi, and we have no test of one spin's gap against measurement."}, "notes": ["HSE06 exaggerates a metal's splitting of the spins, and can make a half-metal of one that really has no such gap, or no moments.", "The calculation keeps the crystal's symmetry, so it could miss a gap that needs orbitals or charges to order, or atoms to pair.", "Spin–orbit coupling, which is left out, can open a gap in a partly filled 4d or 5d shell.", "An atomic sphere holds only a third to three quarters of a 4d or 5d ion's spin.", "The remaining notes are on the crystal's structure and ground state.", "Without a U, r²SCAN can turn an insulating oxide or halide with moments into a metal.", "The magnetic orders were compared without spin–orbit coupling, which is strong on Rh, and can change which is lowest.", "r²SCAN can give a metal moments that are too large, or that the real one lacks, and can choose the wrong order."], "caution": "The crystal's structure or ground state is in some doubt; see the notes after the results.", "values": {"band_gap_eV": 0.0, "gap_of_one_spin_eV": 2.89, "sizes_of_the_largest_moments_within_atomic_spheres_μB": {"Rh": 0.53, "O": 0.19, "Pt": 0.15}}, "structure": {"cell": {"a": 4.939, "c": 8.368}, "sites": [["Pt", "2c", "1/3", "2/3", 0.25], ["Al", "2d", "2/3", "1/3", 0.25], ["Rh", "2b", 0, 0, 0], ["O", "12i", 0.0171, 0.347, 0.6275]], "relaxed_in": "r²SCAN", "starting_structure": "a calculated one from the Alexandria database"}, "ground_state": {"method": "r²SCAN", "program": "dft", "energy_above_hull_meV_per_atom": 81, "band_gap_eV": 0.0, "band_gap_with_spin_orbit_eV": 0.0, "magnetic_order": "ferromagnetic"}, "notes_on_the_results": {"notes": ["It is a half-metal in HSE06: the majority spin has a gap of 2.89 eV, with the Fermi level about 0.7 eV above the gap's lower edge.", "In r²SCAN it is a half-metal too.", "The remaining notes are on the crystal's structure and ground state.", "The Rh ions lie on a symmetry axis and, by a rough count from the net moment, may have their d level partly filled, and no run started from a Jahn–Teller distortion that alternates from ion to ion. So r²SCAN could have missed a gap that needs such a distortion, or an order of the orbitals or charges."]}, "run_times": {"this_property": ["HSE06 single point with band energies, 2 runs (18 atoms, 144 k-points, bands at 6 k-points, spin-polarised): 1.9 to 3.8 min each on 16 vCPUs.", "PBEsol+U single point, 6 runs (18 atoms, 18 k-points, spin-polarised): 5 to 9 s each on 4 vCPUs (AMD EPYC), summing to 44 s.", "PBEsol+U search for the lowest filling of the orbitals (18 atoms, 18 k-points, spin-polarised, light settings): 15 s on 4 vCPUs (AMD EPYC).", "Together these used 96 vCPU-minutes."]}}